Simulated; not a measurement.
{"material": "amorphous SiO₂/largely crystalline HfO₂ with an oxide layer of 50% Ba and 50% Pa", "family": "dipole layers between amorphous silica and largely crystalline hafnia", "design": {"dopant": "Ba", "codopant": "Pa", "share": 50}, "added_cations_1e14_per_cm2": {"Ba": 3.63, "Pa": 3.63}, "method": "Learned potentials made this structure. NEP89 quenched the two films, and PET-MAD relaxed them, and then, with every mass set to 25 u, melted the middle of the stack at 5000 K, held it at 3200 K for 4.5 ps, cooled it to 1400 K in 9 ps and then to 100 K, and relaxed it. r²SCAN at 500 eV (PAW, Γ point, dipole correction) then relaxed it for up to 12 steps, towards 0.12 eV/Å. Atoms tagged 0 stayed where the potentials put them, and those tagged 2 moved as one body. The undoped stacks' and crystalline oxides' values were calculated beforehand in the DFT code, with the same PAW files. A threshold shift is the vacuum step of a blank, which is the same stack with a layer of HfO₂, less this stack's.", "check_against_measurements": "This method missed its check: for six elements, differences between mean shifts were 0.32 V off, where 0.25 was allowed and predicting no change gives 0.44. That supports a large change's direction, and not its size. The other quantities are unchecked. No measured shift was compared for Ba. No measured shift was compared for Pa.", "limits": "There is no silicon channel, gate metal or fixed charge, and the layer was put at the interface by hand. The potentials have no explicit long-range electrostatics. PET-MAD's energies favour large dipoles more than r²SCAN's do, so it probably exaggerates differences between layers. The slab's free faces can set its gap. The melt's height is fixed by an assumed volume for each oxide, which the added thickness mostly repeats.", "note": "This is one small glass. Its step scatters from glass to glass by 0.6 to 1.2 V, depending on the layer, so only the mean of many is a prediction. A state's shares are as the DFT code divides it among the atoms, and another division would give other shares.", "zero_of_the_shifts": "The blank only adds HfO₂ to HfO₂, which should shift nothing, yet its vacuum step lies 0.26 ± 0.05 V from that of the stack with no layer, for an unknown cause. So the zero of these shifts is unsure by about that much, and those from the blank were mostly more negative than the measured ones.", "threshold_shift_of_all_cells_V": {"mean": -0.665, "standard_error": 0.073, "cells": 128, "mean_from_the_stack_with_no_layer": -0.401}, "r2SCAN": {"vacuum_step_hafnia_less_silica_eV": -0.477, "slab_gap_eV": 2.689, "highest_filled_state_shares": {"O": 0.95, "Si": 0.0, "Hf": 0.05, "Pa": 0.0, "Ba": 0.0}, "lowest_empty_state_shares": {"O": 0.11, "Si": 0.0, "Hf": 0.01, "Pa": 0.87, "Ba": 0.0}, "threshold_shift_V": -1.198, "largest_force_left_eV_per_angstrom": 0.102, "dopants": {"Ba": {"effective_coordination_number": 5.48, "oxygen_bond_angstrom": 2.68, "share_of_its_oxygens_on_Si": 0.73, "share_of_its_oxygens_on_Hf": 0.36}, "Pa": {"effective_coordination_number": 5.63, "oxygen_bond_angstrom": 2.192, "share_of_its_oxygens_on_Si": 0.19, "share_of_its_oxygens_on_Hf": 0.71}}, "Si_O_Si_bridges": 43, "oxygens_on_one_Si": 11, "O_O_bonds": 0}, "structure_from_the_learned_potentials": {"cell_angstrom": [10.5, 10.5, 30.0], "elements": "O O O Si O O O Si Si Si O O O O Si O O O O O O O O O O Si Si O O O Si Si O Si O O Si O O O Si Si Si O Si O O Si O O O O O O O O Si O Si O O Si Si O Si O Si Si O Si O O O Hf O O Hf O O Hf O O O Hf O O Hf Hf Hf O O Hf Hf O O O Hf Hf O O O O O O O Hf O Hf Hf Hf O O O O O O O Hf O O Hf O O Hf O Hf O O O Hf Hf O Hf O O O O O O O O Hf Hf O O Pa Ba Ba Pa O Ba O O Ba O Pa O O O O O Pa O O O O", "tags": "1001110110101101100000101001101011100010000010100111001000101100001101112212211111121222211122112122221221111212122211112211211111112121122221211111111111111111111111", "positions_angstrom": [[9.113, 10.092, 12.207], [8.244, 7.063, 5.324], [1.873, 1.411, 7.143], [0.436, 5.233, 13.81], [3.712, 5.558, 12.49], [2.227, 6.161, 10.324], [1.326, 9.439, 7.412], [6.41, 5.342, 10.692], [9.756, 2.617, 9.786], [7.905, 9.722, 8.619], [0.445, 2.743, 10.865], [9.821, 8.393, 6.602], [5.484, 7.163, 13.578], [2.17, 3.506, 12.644], [4.308, 3.884, 6.532], [3.198, 0.303, 12.042], [5.6, 3.898, 10.353], [9.495, 9.501, 8.949], [7.973, 9.884, 5.408], [5.726, 4.216, 5.809], [7.394, 2.097, 5.676], [3.8, 10.243, 7.637], [0.563, 1.276, 13.022], [7.485, 3.846, 7.725], [7.318, 5.87, 9.402], [7.238, 3.66, 6.112], [0.405, 1.994, 6.892], [8.666, 1.64, 10.448], [7.471, 5.207, 11.868], [1.698, 5.361, 7.879], [4.535, 6.953, 12.278], [2.68, 9.256, 8.26], [3.042, 3.88, 10.477], [2.599, 9.455, 11.509], [1.056, 9.253, 12.186], [7.784, 0.582, 7.738], [1.443, 4.853, 6.348], [3.001, 4.612, 5.838], [1.683, 3.693, 17.609], [8.394, 4.509, 5.334], [8.338, 4.94, 8.583], [3.43, 1.327, 7.532], [1.965, 6.646, 8.818], [0.536, 7.417, 8.875], [7.94, 0.477, 11.358], [4.382, 4.26, 8.136], [9.282, 4.177, 9.638], [0.031, 8.687, 8.004], [7.431, 8.528, 7.58], [2.394, 9.503, 9.858], [3.534, 8.184, 11.947], [6.905, 1.108, 12.377], [0.649, 3.451, 6.255], [0.347, 5.81, 5.545], [7.345, 9.919, 10.149], [4.195, 2.248, 6.445], [9.213, 5.822, 5.86], [9.158, 5.789, 7.487], [5.371, 3.457, 16.672], [9.852, 1.128, 6.012], [2.971, 10.313, 16.74], [0.757, 2.756, 12.456], [8.248, 0.815, 6.184], [3.086, 7.684, 8.199], [8.273, 8.459, 6.165], [10.147, 2.132, 8.287], [2.465, 5.0, 11.588], [4.22, 3.446, 9.511], [3.798, 1.894, 9.004], [0.053, 10.236, 13.071], [1.119, 5.721, 12.409], [5.43, 6.617, 10.943], [9.138, 0.982, 22.401], [5.214, 9.819, 23.101], [0.349, 2.482, 20.794], [3.94, 2.676, 24.299], [5.413, 6.139, 22.789], [4.206, 0.947, 18.626], [9.464, 7.815, 21.934], [1.072, 4.187, 19.625], [1.244, 7.31, 20.746], [10.205, 5.402, 20.626], [4.375, 3.727, 17.976], [2.834, 7.702, 24.045], [6.472, 4.021, 19.596], [1.046, 4.352, 22.606], [5.307, 2.606, 22.759], [7.767, 0.939, 23.937], [0.376, 6.348, 22.589], [5.072, 8.774, 19.891], [1.591, 1.084, 18.778], [10.004, 1.158, 19.487], [2.593, 4.355, 23.908], [3.394, 9.657, 24.494], [8.819, 3.754, 22.082], [7.099, 6.891, 21.765], [10.475, 2.55, 22.866], [6.312, 1.772, 19.035], [6.013, 8.088, 23.59], [6.862, 5.927, 24.286], [3.8, 4.259, 22.263], [6.328, 4.325, 22.382], [10.256, 3.752, 13.362], [8.728, 9.46, 23.899], [1.139, 8.297, 23.136], [9.717, 6.701, 16.166], [8.232, 6.072, 19.256], [3.1, 1.064, 20.314], [8.419, 4.168, 20.083], [7.988, 7.561, 23.46], [9.826, 0.755, 17.5], [9.136, 2.609, 24.418], [8.123, 1.922, 19.826], [1.462, 2.685, 24.471], [1.564, 6.11, 24.35], [1.118, 0.693, 22.93], [2.707, 9.684, 20.602], [6.628, 7.348, 19.773], [8.919, 2.159, 15.283], [4.889, 6.204, 20.635], [10.225, 9.789, 22.337], [3.867, 7.729, 22.387], [5.737, 7.293, 17.869], [4.748, 9.41, 17.9], [6.151, 10.496, 24.676], [4.412, 4.3, 20.06], [5.407, 9.075, 16.001], [10.307, 9.913, 20.368], [3.784, 6.417, 15.846], [3.164, 7.755, 20.308], [2.894, 1.985, 17.239], [9.76, 6.333, 14.066], [7.9, 4.253, 23.784], [2.696, 3.106, 20.149], [6.431, 0.878, 22.372], [9.818, 3.458, 18.694], [0.366, 6.1, 18.041], [6.661, 2.692, 24.267], [9.292, 5.985, 23.796], [3.817, 0.88, 22.423], [4.019, 5.967, 24.308], [9.789, 7.463, 19.694], [2.693, 1.075, 24.069], [4.993, 2.264, 20.634], [10.04, 8.478, 17.751], [2.307, 6.165, 17.156], [4.421, 1.966, 13.038], [7.613, 3.862, 13.916], [5.867, 7.014, 15.741], [1.11, 4.996, 15.267], [9.451, 7.184, 11.502], [2.946, 8.074, 18.244], [5.948, 4.708, 15.832], [7.753, 10.423, 15.924], [1.373, 1.647, 15.967], [10.255, 3.063, 16.404], [4.325, 2.506, 15.81], [8.115, 8.563, 19.746], [2.753, 5.536, 19.368], [6.596, 2.518, 17.183], [1.147, 7.666, 15.974], [0.944, 9.767, 16.784], [7.964, 7.576, 15.854], [9.035, 4.824, 16.238], [6.475, 10.458, 18.189], [10.378, 9.826, 14.627]]}, "structure_after_r2SCAN": {"cell_angstrom": [10.5, 10.5, 30.0], "elements": "O O O Si O O O Si Si Si O O O O Si O O O O O O O O O O Si Si O O O Si Si O Si O O Si O O O Si Si Si O Si O O Si O O O O O O O O Si O Si O O Si Si O Si O Si Si O Si O O O Hf O O Hf O O Hf O O O Hf O O Hf Hf Hf O O Hf Hf O O O Hf Hf O O O O O O O Hf O Hf Hf Hf O O O O O O O Hf O O Hf O O Hf O Hf O O O Hf Hf O Hf O O O O O O O O Hf Hf O O Pa Ba Ba Pa O Ba O O Ba O Pa O O O O O Pa O O O O", "tags": "1001110110101101100000101001101011100010000010100111001000101100001101112212211111121222211122112122221221111212122211112211211111112121122221211111111111111111111111", "positions_angstrom": [[8.985, 10.061, 12.086], [8.244, 7.063, 5.324], [1.873, 1.411, 7.143], [0.236, 5.09, 13.581], [3.607, 5.529, 12.44], [2.256, 6.106, 10.277], [1.326, 9.439, 7.412], [6.318, 5.376, 10.589], [9.711, 2.598, 9.758], [7.905, 9.722, 8.619], [0.475, 2.614, 10.738], [9.821, 8.393, 6.602], [5.432, 7.197, 13.273], [2.054, 3.447, 12.595], [4.308, 3.884, 6.532], [3.021, 0.252, 12.078], [5.599, 3.868, 10.327], [9.495, 9.501, 8.949], [7.973, 9.884, 5.408], [5.726, 4.216, 5.809], [7.394, 2.097, 5.676], [3.8, 10.243, 7.637], [0.455, 1.178, 12.91], [7.485, 3.846, 7.725], [7.282, 5.885, 9.332], [7.238, 3.66, 6.112], [0.405, 1.994, 6.892], [8.575, 1.673, 10.426], [7.334, 5.349, 11.803], [1.698, 5.361, 7.879], [4.391, 6.919, 12.078], [2.68, 9.256, 8.26], [3.027, 3.813, 10.472], [2.466, 9.431, 11.456], [0.905, 9.176, 12.036], [7.784, 0.582, 7.738], [1.443, 4.853, 6.348], [3.001, 4.612, 5.838], [1.337, 3.378, 17.234], [8.394, 4.509, 5.334], [8.338, 4.94, 8.583], [3.43, 1.327, 7.532], [1.965, 6.646, 8.818], [0.536, 7.417, 8.875], [7.836, 0.475, 11.286], [4.382, 4.26, 8.136], [9.257, 4.172, 9.656], [0.031, 8.687, 8.004], [7.431, 8.528, 7.58], [2.335, 9.556, 9.816], [3.373, 8.137, 11.817], [6.786, 1.078, 12.297], [0.649, 3.451, 6.255], [0.347, 5.81, 5.545], [7.267, 9.918, 10.097], [4.195, 2.248, 6.445], [9.213, 5.822, 5.86], [9.158, 5.789, 7.487], [5.043, 3.16, 16.238], [9.852, 1.128, 6.012], [2.711, 10.01, 16.395], [0.684, 2.645, 12.337], [8.248, 0.815, 6.184], [3.086, 7.684, 8.199], [8.273, 8.459, 6.165], [10.147, 2.132, 8.287], [2.381, 4.94, 11.533], [4.214, 3.434, 9.498], [3.798, 1.894, 9.004], [-0.08, 10.157, 12.928], [0.972, 5.61, 12.222], [5.211, 6.555, 10.701], [8.796, 0.64, 21.958], [4.872, 9.476, 22.659], [0.078, 2.141, 20.361], [3.598, 2.334, 23.856], [5.071, 5.797, 22.346], [3.898, 0.644, 18.249], [9.122, 7.492, 21.5], [0.738, 3.922, 19.219], [0.904, 6.975, 20.321], [9.824, 5.098, 20.228], [4.033, 3.5, 17.507], [2.492, 7.359, 23.602], [6.122, 3.725, 19.132], [0.704, 4.01, 22.163], [4.965, 2.264, 22.316], [7.426, 0.597, 23.494], [0.034, 6.006, 22.146], [4.755, 8.465, 19.521], [1.253, 0.68, 18.357], [9.652, 0.846, 19.106], [2.252, 4.012, 23.465], [3.052, 9.314, 24.051], [8.48, 3.404, 21.636], [6.785, 6.5, 21.323], [10.133, 2.208, 22.423], [5.99, 1.462, 18.637], [5.671, 7.745, 23.148], [6.52, 5.584, 23.843], [3.458, 3.917, 21.82], [5.986, 3.982, 21.939], [10.075, 3.621, 13.102], [8.386, 9.118, 23.456], [0.797, 7.954, 22.693], [9.419, 6.453, 15.924], [7.913, 5.792, 18.76], [2.756, 0.736, 19.916], [8.062, 3.892, 19.662], [7.647, 7.218, 23.017], [9.486, 0.517, 17.118], [8.794, 2.267, 23.976], [7.793, 1.653, 19.421], [1.121, 2.342, 24.028], [1.222, 5.768, 23.907], [0.776, 0.351, 22.488], [2.362, 9.353, 20.165], [6.293, 7.031, 19.369], [8.678, 1.886, 14.888], [4.559, 5.88, 20.201], [9.883, 9.447, 21.894], [3.525, 7.387, 21.944], [5.381, 6.995, 17.478], [4.436, 9.121, 17.514], [5.809, 10.154, 24.234], [4.088, 3.985, 19.626], [5.13, 8.786, 15.648], [9.959, 9.577, 19.927], [3.532, 6.211, 15.454], [2.826, 7.425, 19.9], [2.589, 1.713, 16.905], [9.584, 6.198, 13.82], [7.558, 3.91, 23.341], [2.382, 2.761, 19.592], [6.089, 0.535, 21.929], [9.478, 3.179, 18.307], [0.102, 5.757, 17.674], [6.319, 2.349, 23.824], [8.95, 5.643, 23.353], [3.475, 0.537, 21.98], [3.677, 5.625, 23.865], [9.445, 7.183, 19.298], [2.351, 0.733, 23.627], [4.667, 1.959, 20.216], [9.723, 8.174, 17.416], [2.048, 5.883, 16.766], [4.304, 2.006, 12.794], [7.426, 3.591, 13.55], [5.614, 6.744, 15.388], [0.898, 4.776, 15.017], [9.273, 7.187, 11.431], [2.635, 7.76, 17.841], [5.61, 4.377, 15.345], [7.46, 10.156, 15.55], [1.07, 1.32, 15.665], [9.956, 2.767, 16.079], [3.99, 2.183, 15.42], [7.752, 8.266, 19.384], [2.43, 5.236, 18.972], [6.244, 2.208, 16.773], [0.856, 7.413, 15.685], [0.69, 9.516, 16.492], [7.693, 7.343, 15.543], [8.763, 4.543, 15.807], [6.167, 10.16, 17.806], [10.196, 9.629, 14.43]]}, "run_times": ["melt and quench of 2 cells with the learned potential PET-MAD, 64 runs (166 atoms): 2,533 to 7,048 s each on 4 vCPUs (AMD EPYC, Intel Xeon).", "r²SCAN relaxation, 128 runs (166 atoms): 292 to 1,799 s each on 16 vCPUs (AMD EPYC, Intel Xeon).", "HSE06 single point, 4 runs (166 atoms): 450 to 884 s each on 16 vCPUs (AMD EPYC, Intel Xeon)."]}